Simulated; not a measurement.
{"property": "adsorption energy", "adsorbate": "EtSH", "adsorbate_name": "ethanethiol", "adsorbate_formula": "C2H6S", "surface": "bare bixbyite Y₂O₃(111)", "series": ["Adsorption of ethyl compounds, EtX, on bare bixbyite Y₂O₃(111), changing the head group X", "Adsorption of EtSH on bare oxides, changing the oxide", "Adsorption of EtSH on bixbyite Y₂O₃(111), changing how the surface is ended"], "definition": "The energy of the slab with one adsorbate, less those of the relaxed clean slab and the free adsorbate, so that a negative one means binding. It has no zero-point, thermal or spin–orbit term.", "method": "Plane-wave PAW DFT, with a dipole correction and Gaussian smearing of 0.01 eV, extrapolated to none. r²SCAN+rVV10 relaxed the slabs at a cutoff of 570 eV with the Γ point. rev-vdW-DF2, RPBE-D3, HSE06-D3 and ωB97M-V are self-consistent single points on those structures, at 510 eV (570 for ωB97M-V). D3 is the dftd3 library's, with zero damping for RPBE and Becke–Johnson damping for HSE06. The free adsorbate is in a box, at Γ, relaxed from a conformer that the learned potential OrbMol chose. The DFT code's cutoffs are the middle of a smooth edge, and its single points have its search for lower electronic states. The slab's runs have no spin, and that with the adsorbate was tested for a magnetic state.", "slab": "The slab was cut from the bulk crystal, with 3 trilayers, of which the lowest is held. Its back is bare and relaxed. Its cell has 72 O and 48 Y, and one adsorbate on one side, which is 0.52 per nm².", "search": "The learned potential PET-MAD with D3 proposed poses from 80 starts and 48 further moves, and a second search proposed other sites for a product. DFT took a few steps in 13 trials, and went on to relax 7. The search was for the whole molecule, and didn't look for its reactions, whose products may lie much lower. Starts were put in contact, so a barrier may lie between the gas and a structure here.", "known_errors": "Against 25 measured energies of small molecules on bare MgO, TiO₂ and ZnO, r²SCAN+rVV10 passed our check. It missed them by 0.12 eV on average (20% of their mean), always binding too strongly, and changes between like cases by 0.08 eV (23%). The other methods' errors in the energies were 9% in rev-vdW-DF2, 17% in RPBE-D3, 24% in HSE06-D3 and 19% in ωB97M-V. None of those adsorbates had S, so this case counts as unchecked. In 76 adsorptions of molecules on silicon and, less often, its oxide and nitride, mostly weak ones, the mean differences from our values corrected to CCSD(T) were 8% (0.05 eV) for r²SCAN+rVV10, 10% for rev-vdW-DF2, 12% for ωB97M-V, 15% for RPBE-D3 and 17% for HSE06-D3. In 70 random cases, two searches that were at least as thorough as this one differed by over 0.05 eV in five (by up to 1.2 eV, or about 50%), and in a sixth only one of them found a minimum with the molecule whole. So a lower structure is missed in a few per cent or more. In 25 cases, 1.3 to 2 times the area moved the energy by 0.02 eV on average (1%), and 0.19 at most. In 27 cases on nine crystalline faces, a slab half as thick again moved it by 0.01 eV on average (1%) and 0.08 at most, but on rutile TiO₂(110) the thickness moved it by up to 0.3 eV (12%).", "adsorption_energy_eV": {"r²SCAN+rVV10": -1.08, "rev-vdW-DF2": -0.97, "RPBE-D3": -0.88, "HSE06-D3": -1.17, "ωB97M-V": -1.1}, "agreement": "The 5 functionals agree on the sign. They span 0.29 eV, or 27% of r²SCAN+rVV10's value.", "lower_product_from_another_start": {"about": "So in r²SCAN+rVV10 the whole adsorbate is at best metastable. The barrier to this wasn't calculated and may be high, and other products may lie lower.", "binding": "It is split into C2H5S (bonded to the surface's Y) and H (bonded to the surface's O). Within the adsorbate 1 S–H bond opened.", "energy_from_the_same_zero_eV": {"r²SCAN+rVV10": -2.73, "rev-vdW-DF2": -2.44, "RPBE-D3": -2.32, "HSE06-D3": -2.91, "ωB97M-V": -2.88}}, "log10_of_the_desorption_rate_per_s": {"about": "Only an estimate, which takes the binding energy for the barrier. Its prefactor of 1e16 per second is assumed, and could be off by two or three powers of ten. Each 0.1 eV of error in the energy is about another, and r²SCAN+rVV10 mostly binds too strongly, so the true rate is probably higher, and may lie outside the range. A reaction may come first.", "150 °C": {"r²SCAN+rVV10": 3, "range_over_the_functionals": [2, 6]}, "300 °C": {"r²SCAN+rVV10": 7, "range_over_the_functionals": [6, 8]}}, "in_r²SCAN+rVV10": {"geometry": {"about": "A bond here is a distance within 0.4 Å of the sum of two covalent radii, or 0.3 Å with H.", "binding": "Its S is bonded to 2 Y of the surface.", "bonds_to_the_surface": {"adsorbate S (which had bonds to 1 C and 1 H) to surface Y (which had bonds to 5 O)": {"ang": [3.07, 3.18], "bond_index_ICOBI": [0.23, 0.16]}}, "height_of_its_lowest_S_over_the_outermost_O_ang": 1.25, "its_most_changed_bonds_free_and_adsorbed_ang": {"S–C": [[1.822, 1.834]]}, "angles_free_and_adsorbed_deg": {"at its bonded S": [[96.6], [99.6]]}, "largest_move_in_the_slab_but_for_H_ang": {"Y": 0.06}, "shortest_distance_to_its_periodic_images_ang": 11.49}, "parts_of_the_energy_eV": {"straining_the_slab": 0.06, "straining_the_adsorbate": 0.03, "joining_the_two_in_those_shapes": -1.17}, "rVV10's_term_within_the_whole_eV": -0.27, "bader_charges_e": {"net_on_the_adsorbate's_atoms": -0.01, "at_its_closest_bonds_before_and_after": {"adsorbate S (which had bonds to 1 C and 1 H)": [0.0, -0.16], "surface Y (which had bonds to 5 O)": [2.17, 2.18]}}, "dipole_of_the_free_adsorbate_debye": 1.72, "shift_of_the_vacuum_level_on_adsorption_eV": -0.39, "structure": {"about": "In Å, from the slab's nearest atom, with z along the outward normal.", "cell_ang": [[14.966, 0.0, 0.0], [-7.483, 12.961, 0.0], [0.0, 0.0, 29.0]], "adsorbate": ["C -1.19 2.86 2.88", "C 0.04 2.09 2.45", "S 1.06 3.01 1.24", "H -1.78 2.24 3.57", "H -0.93 3.78 3.40", "H -1.81 3.09 2.02", "H 0.70 1.82 3.28", "H -0.21 1.18 1.89", "H 1.69 3.86 2.07"], "nearest_atoms_of_the_slab": ["O 0.00 0.00 0.00", "O -2.06 3.07 -0.48", "Y -0.31 4.19 -1.24", "Y 1.87 0.79 -0.89", "O 0.33 2.14 -1.85", "Y -1.64 1.00 -1.10", "O 1.66 5.23 -1.43", "O 3.40 2.29 -1.69", "Y -3.76 4.26 -1.07", "Y 3.84 4.43 -1.07"]}}, "orbital_levels_from_the_vacuum_eV": {"about": "A thin slab's edges differ from a thick crystal's, and may be those of either face. An empty level within 1.2 eV of the vacuum is left out.", "r²SCAN+rVV10": {"clean_slab_over_the_whole_zone": {"highest_filled": -5.7, "lowest_empty": -2.19}, "free_adsorbate": {"highest_filled": -5.78}, "with_the_adsorbate_on_the_mesh": {"highest_filled": -5.32, "lowest_empty": -1.8, "shares_of_those_on_the_adsorbate": [0.0, 0.05]}}, "HSE06": {"clean_slab_over_the_whole_zone": {"highest_filled": -6.37, "lowest_empty": -1.99}, "free_adsorbate": {"highest_filled": -6.4}, "with_the_adsorbate_on_the_mesh": {"highest_filled": -5.99, "lowest_empty": -1.6, "shares_of_those_on_the_adsorbate": [0.0, 0.07]}}}, "runs_below": "They are those on the slab with its adsorbate, and any that ran out of memory. The references' had like inputs, and are left out with their warnings. The first steps were stopped after six on purpose, which the DFT code can call a failure.", "run_times": ["search for poses with the learned potential PET-MAD-S 1.6.0 and D3 (129 atoms): 2,058 s on 16 vCPUs (AMD EPYC).", "r²SCAN+rVV10 first steps from several poses in the DFT code, 4 runs (129 atoms): 453 to 820 s each on 8 vCPUs (AMD EPYC, Intel Xeon).", "r²SCAN+rVV10 relaxation, 6 runs (129 atoms): 80 to 1,031 s each on 8 vCPUs (AMD EPYC).", "relaxations with a learned potential, and not DFT (129 atoms): 16 s on one shared H100.", "r²SCAN+rVV10 single point, 3 runs (129 atoms): 193 to 309 s each on 16 vCPUs (AMD EPYC).", "rev-vdW-DF2 and RPBE single points, 2 runs (129 atoms): 70 to 72 s each on 8 vCPUs (Intel Xeon).", "HSE06 single point, 2 runs (129 atoms): 19 to 27 s each on one H200.", "ωB97M-V single point (129 atoms): 51 s on one H200.", "ωB97M-V single point (129 atoms): 45 s on one H100."]}